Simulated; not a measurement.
{"series": "Exchange of hydroxide, oxide or water for C₆H₆O₃, to give M(IV) with 1 × maltolate, at a net charge of 0", "what_changes": "the element M", "about": "These values are gathered from the members' own records, and the series may have further members that aren't given here. A pair of members is compared in the methods that have both. The methods disagree on it if two put it in opposite orders, each by more than any stated margin, and it's otherwise too close to tell if one is within that margin. Signs are counted likewise. A percentage is null where the mean size is within the margin. Agreement between methods doesn't show that they're right.", "quantities": [{"quantity": "log₁₀ K of exchange, with 12 outer waters", "methods_and_checks": ["Single points in def2-TZVPD and SMD water, with any CCSD(T) in a local approximation (DLPNO) and near its basis limit, on B3LYP-D4's structures and vibrations of the lowest forms that a learned potential proposed, at 25 °C. Any CCSD(T) has ωB97M-V's outer waters. All methods share their arrangements, which scatter by about 6 kJ/mol a solute, so small differences between members may be chance. We found too few measured constants of this sort to check it. As a rough guide, this is the check of our binding constants. Against 553 binding constants that were measured, or follow from measured constants, ωB97M-V's values with 12 outer waters were 2.5 powers of ten off on average (50% of their mean size), with a mean error of +1.8.", {"for": ["Ti"], "about": "The local approximation can err more for a metal's oxo ions than for other species. On seven such reactions it was within 0.04 eV of canonical CCSD(T) for four, and off by 1.0, 2.2 and 2.3 powers of ten for the rest, the last being for HMnO₄'s pKa with no outer waters, which it puts at −2.0 against the canonical −4.3 (about 50% off)."}], "members": [{"member": "Si", "note": "[Si(OH)₄] + C₆H₆O₃ ⇌ [Si(C₆H₅O₃)(OH)₃] + H₂O.", "ωB97M-V": -1.8, "PBE0-D3(BJ)": -2.6, "r²SCAN-D4": -2.4, "CCSD(T)": -2.1}, {"member": "Ti", "note": "[Ti(OH)₄(H₂O)₂] + C₆H₆O₃ ⇌ [Ti(C₆H₅O₃)(OH)₃(H₂O)] + 2 H₂O.", "ωB97M-V": 11.5, "PBE0-D3(BJ)": 12.6, "r²SCAN-D4": 12.6, "CCSD(T)": 12.5}, {"member": "Ge", "note": "[Ge(OH)₄] + C₆H₆O₃ ⇌ [Ge(C₆H₅O₃)(OH)₃(H₂O)].", "ωB97M-V": 6.2, "PBE0-D3(BJ)": 3.6, "r²SCAN-D4": 7.4, "CCSD(T)": 2.6}, {"member": "Zr", "note": "[Zr(OH)₄(H₂O)₂] + C₆H₆O₃ ⇌ [Zr(C₆H₅O₃)(OH)₃(H₂O)] + 2 H₂O.", "ωB97M-V": 7.1, "PBE0-D3(BJ)": 8.1, "r²SCAN-D4": 7.3, "CCSD(T)": 7.5}, {"member": "Hf", "note": "[Hf(OH)₄(H₂O)₂] + C₆H₆O₃ ⇌ [Hf(C₆H₅O₃)(OH)₃(H₂O)₂] + H₂O.", "ωB97M-V": 8.8, "PBE0-D3(BJ)": 7.8, "r²SCAN-D4": 9.8}], "agreement": {"margin": 0.5, "all methods": {"on_each_member's_sign": {"agree": 5, "disagree": 0}, "on_each_pair's_order": {"agree": 8, "disagree": 0, "too_close_to_tell": 2}}, "PBE0-D3(BJ) against ωB97M-V": {"on_each_member's_sign": {"agree": 5, "disagree": 0}, "on_each_pair's_order": {"agree": 9, "disagree": 0, "too_close_to_tell": 1}, "mean_difference": -0.46, "mean_absolute_difference_as_percent_of_the_mean_size": 18.4, "mean_absolute_difference_in_changes_between_members_as_percent_of_their_mean_size": 32.2}, "r²SCAN-D4 against ωB97M-V": {"on_each_member's_sign": {"agree": 5, "disagree": 0}, "on_each_pair's_order": {"agree": 9, "disagree": 0, "too_close_to_tell": 1}, "mean_difference": 0.58, "mean_absolute_difference_as_percent_of_the_mean_size": 11.6, "mean_absolute_difference_in_changes_between_members_as_percent_of_their_mean_size": 15.4}, "CCSD(T) against ωB97M-V": {"on_each_member's_sign": {"agree": 4, "disagree": 0}, "on_each_pair's_order": {"agree": 6, "disagree": 0}, "mean_difference": -0.625, "mean_absolute_difference_as_percent_of_the_mean_size": 19.9, "mean_absolute_difference_in_changes_between_members_as_percent_of_their_mean_size": 35.5}}}, {"quantity": "log₁₀ K of exchange, with no outer waters", "methods_and_checks": ["Single points in def2-TZVPD and SMD water, with any CCSD(T) in a local approximation (DLPNO) and near its basis limit, on B3LYP-D4's structures and vibrations of the lowest forms that a learned potential proposed, at 25 °C. Each species' form was chosen by ωB97M-V, allowing for outer waters, and so needn't be its lowest without them, or in another method. We found too few measured constants of this sort to check it. As a rough guide, this is the check of our binding constants. Against 553 binding constants that were measured, or follow from measured constants, ωB97M-V's values with no outer waters were 9.3 powers of ten off on average (185% of their mean size), with a mean error of +9.3.", {"for": ["Ti"], "about": "The local approximation can err more for a metal's oxo ions than for other species. On seven such reactions it was within 0.04 eV of canonical CCSD(T) for four, and off by 1.0, 2.2 and 2.3 powers of ten for the rest, the last being for HMnO₄'s pKa with no outer waters, which it puts at −2.0 against the canonical −4.3 (about 50% off)."}], "members": [{"member": "Si", "note": "[Si(OH)₄] + C₆H₆O₃ ⇌ [Si(C₆H₅O₃)(OH)₃] + H₂O.", "ωB97M-V": -1.8, "PBE0-D3(BJ)": -2.3, "r²SCAN-D4": -2.3, "LC-ωPBE-D3(BJ)": -1.9, "CCSD(T)": -2.1}, {"member": "Ti", "note": "[Ti(OH)₄(H₂O)₂] + C₆H₆O₃ ⇌ [Ti(C₆H₅O₃)(OH)₃(H₂O)] + 2 H₂O.", "ωB97M-V": 9.8, "PBE0-D3(BJ)": 10.5, "r²SCAN-D4": 10.5, "LC-ωPBE-D3(BJ)": 10.3, "CCSD(T)": 10.9}, {"member": "Ge", "note": "[Ge(OH)₄] + C₆H₆O₃ ⇌ [Ge(C₆H₅O₃)(OH)₃(H₂O)].", "ωB97M-V": -1.1, "PBE0-D3(BJ)": -2.4, "r²SCAN-D4": 0.2, "LC-ωPBE-D3(BJ)": -2.9, "CCSD(T)": -4.8}, {"member": "Zr", "note": "[Zr(OH)₄(H₂O)₂] + C₆H₆O₃ ⇌ [Zr(C₆H₅O₃)(OH)₃(H₂O)] + 2 H₂O.", "ωB97M-V": 8.5, "PBE0-D3(BJ)": 9.2, "r²SCAN-D4": 9.1, "LC-ωPBE-D3(BJ)": 8.9, "CCSD(T)": 9.0}, {"member": "Hf", "note": "[Hf(OH)₄(H₂O)₂] + C₆H₆O₃ ⇌ [Hf(C₆H₅O₃)(OH)₃(H₂O)] + 2 H₂O.", "ωB97M-V": 8.9, "PBE0-D3(BJ)": 9.3, "r²SCAN-D4": 9.0, "LC-ωPBE-D3(BJ)": 9.1, "CCSD(T)": 9.1}], "agreement": {"margin": 0.5, "all methods": {"on_each_member's_sign": {"agree": 4, "disagree": 0, "too_close_to_tell": 1}, "on_each_pair's_order": {"agree": 8, "disagree": 1, "too_close_to_tell": 1}}, "PBE0-D3(BJ) against ωB97M-V": {"on_each_member's_sign": {"agree": 5, "disagree": 0}, "on_each_pair's_order": {"agree": 8, "disagree": 0, "too_close_to_tell": 2}, "mean_difference": 0.0, "mean_absolute_difference_as_percent_of_the_mean_size": 12.0, "mean_absolute_difference_in_changes_between_members_as_percent_of_their_mean_size": 15.7}, "r²SCAN-D4 against ωB97M-V": {"on_each_member's_sign": {"agree": 4, "disagree": 0, "too_close_to_tell": 1}, "on_each_pair's_order": {"agree": 9, "disagree": 0, "too_close_to_tell": 1}, "mean_difference": 0.44, "mean_absolute_difference_as_percent_of_the_mean_size": 10.6, "mean_absolute_difference_in_changes_between_members_as_percent_of_their_mean_size": 12.7}, "LC-ωPBE-D3(BJ) against ωB97M-V": {"on_each_member's_sign": {"agree": 5, "disagree": 0}, "on_each_pair's_order": {"agree": 8, "disagree": 1, "too_close_to_tell": 1}, "mean_difference": -0.16, "mean_absolute_difference_as_percent_of_the_mean_size": 10.0, "mean_absolute_difference_in_changes_between_members_as_percent_of_their_mean_size": 15.4}, "CCSD(T) against ωB97M-V": {"on_each_member's_sign": {"agree": 5, "disagree": 0}, "on_each_pair's_order": {"agree": 8, "disagree": 1, "too_close_to_tell": 1}, "mean_difference": -0.44, "mean_absolute_difference_as_percent_of_the_mean_size": 19.3, "mean_absolute_difference_in_changes_between_members_as_percent_of_their_mean_size": 31.3}}}, {"quantity": "the product's shortest bond from the centre to that ligand, in Å", "methods_and_checks": ["B3LYP-D4 in C-PCM water, with no outer waters. Each species' form was chosen by ωB97M-V, allowing for outer waters, and so needn't be its lowest without them, or in another method."], "members": [{"member": "Si", "note": "In [Si(C₆H₅O₃)(OH)₃].", "B3LYP-D4": 1.663}, {"member": "Ti", "note": "In [Ti(C₆H₅O₃)(OH)₃(H₂O)].", "B3LYP-D4": 1.988}, {"member": "Ge", "note": "In [Ge(C₆H₅O₃)(OH)₃(H₂O)].", "B3LYP-D4": 1.906}, {"member": "Zr", "note": "In [Zr(C₆H₅O₃)(OH)₃(H₂O)].", "B3LYP-D4": 2.143}, {"member": "Hf", "note": "In [Hf(C₆H₅O₃)(OH)₃(H₂O)].", "B3LYP-D4": 2.141}]}]}